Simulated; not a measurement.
{"step": "AlH3(N(CH3)3)* → AlH3* + N(CH3)3*", "face": "η₂-CuAl(001)", "about": "Part of a network of reactions for the thermal atomic layer deposition of CuAl on itself. The slab was cut from the crystal at rev-vdW-DF2's lattice (a = 12.064, b = 4.085, c = 6.914 Å), and is 11.3 Å thick, with its lowest 70% of atoms held and Al and Cu outermost. That cell is monoclinic, with β = 124.9°. In rev-vdW-DF2 it had the lowest surface energy of 43 endings of 6 low-index faces that aren't polar, each in its smallest cell, at chemical potentials midway between those of the film's equilibria with its two neighbouring solids. In rev-vdW-DF2's tests of this slab with Cl, CO and an adatom, a finer k-mesh than the energies' moved an energy of adsorption by up to 0.02 eV (1.6%), a wider cell (where the site was the same) by 0.01 eV (1.1%), and more held layers by 0.05 eV (3.6%), where the percentages are of those energies' mean size. The film is taken to be this form of the crystal, though it may grow in another, or be amorphous.", "method": "Plane-wave PAW DFT in our DFT code. rev-vdW-DF2 made the structures and vibrations, from starts that learned potentials proposed, and r²SCAN+rVV10, optB88-vdW and RPBE are single points on those structures. optB88-vdW is close kin to rev-vdW-DF2, so their agreement shows little, and RPBE has no dispersion, so it binds large fragments too weakly. A star marks what is adsorbed. Each fragment is alone in its cell on a clean face, where a film that grows is crowded and rough. Energies are electronic, with no zero-point energy unless they say so. The slab is Al60Cu55, with its lowest 80 atoms held, in a cell of 1.23 nm² by 30 Å, with a dipole correction. Its k-mesh is 2×2 shifted for structures and 3×3 shifted for energies, which are extrapolated from a Gaussian smearing of 0.2 eV. Each energy had a search for lower electronic states. rev-vdW-DF2's also tested for a magnet, and the other methods have spin only where it found one. Wavenumbers are with the slab held still, so by the reduced mass the stretch of a bond to one of its atoms is too low, by up to about half where that atom is much the lighter. Reactants and products are each at their lowest found, and apart, from runs that aren't among those timed here. For a metal complex that any cycle doses, a whole silane, H2, O2, O3 and N2O, that is only among the forms in which it lands from the gas. Free molecules and solids were relaxed in rev-vdW-DF2 too, in cells and meshes of their own, and each method has one cutoff for them and the slab. Atoms count as bonded within 1.22 times the sum of their covalent radii plus 0.1 Å, and hollows of different stacking aren't told apart.", "search": "The learned potential PET-MAD began 18 scans and 40 guesses with the bonds half made, and refined the lowest, which it also tried at 24 other places. Another learned potential climbed from 32 copies of the lowest tops. DFT tried 2 of the lowest paths, and a lower one may exist. Moves between sites and conformers are taken to be faster than the step. One calculator jumped between all these structures, which is the likely cause of any warning on its trajectory's energy.", "known_errors": ["Against 15 barriers of small molecules on Ru, Rh, Ir and NiAl, derived from measurements (three are those of functionals that match molecular beams, one of them RPBE), the mean absolute error was 0.41 eV (46% of the mean size) in rev-vdW-DF2, 0.50 (55%) in r²SCAN+rVV10, 0.35 (39%) in optB88-vdW and 0.16 (18%) in RPBE. On average rev-vdW-DF2 put the 7 from the gas 0.56 eV (77%) too low, the 5 splittings on the surface 0.29 eV (31%) too low and the 3 recombinations 0.28 eV (22%) too high. In rev-vdW-DF2, 29 differences between them of over 0.2 eV (0.87 on average) were 58% off, and 86% had the right sign. So rev-vdW-DF2 missed our pass mark (0.2 eV and 25%, with differences under 50% off and 85% right in sign). RPBE met it. Trends between faces are barely tested. No measured case had a halogen, a precursor or a large ligand, or was on Mo or a silicide.", "In all 26 whole reactions that were checked against tabulated enthalpies (of metal halides, carbonyls and RuO₄), all four methods put the way from the gaseous precursor to the film too far uphill, by a mean 1.6 to 1.9 eV a molecule (47% to 57% of the mean size). Their spread doesn't show this error, and how it's shared among the steps is unknown.", "A random 162 steps were searched again on PET-MAD alone, about three times as hard and from another seed. In rev-vdW-DF2 its top was over 0.1 eV lower (about 14% of a typical barrier) in 24, and that much higher in 11. Only 10 of the lower ones were converged saddles that lead to the products, and those were at most 0.5 eV lower.", "As a test of the program alone, VASP made r²SCAN+rVV10 single points on the same structures for 1099 steps of smaller fragments without spin. Its barriers differed from our DFT code's by a mean 0.004 eV (0.6% of their mean size), and by at most 0.03."], "outcome": "The top is a saddle that was converged on DFT's forces, with a negative curvature along its mode. DFT relaxations from its two sides gave the structures before and after it. Those could stop at 0.05 eV/Å, so either may be a shelf and no true minimum.", "reaction_energy_eV": {"rev-vdW-DF2": 0.14, "r²SCAN+rVV10": 0.23, "optB88-vdW": 0.11, "RPBE": 0.21, "range": "0.12 eV, 70% of their mean size (0.12 eV without RPBE)", "signs": "agree"}, "in_rev-vdW-DF2": {"apart": {"AlH3(N(CH3)3)*": "Al to 3 Al and 2 Cu; H to 1 Al (×3)", "AlH3*": "Al to 3 Al and 2 Cu; H to 1 Al (×2)", "N(CH3)3*": "N to 1 Al"}, "along_the_path": {"before": {"eV_against_the_top_on_the_structures_mesh": -0.87, "parting_Al1–N6_Å": 2.09, "bonded": "Al to 3 Al and 2 Cu; H to 1 Al (×2); H to 1 Cu"}, "top": {"eV_against_the_top_on_the_structures_mesh": 0.0, "parting_Al1–N6_Å": 3.4, "bonded": "Al to 3 Al and 2 Cu; H to 1 Al (×2); H to 1 Cu"}, "after": {"eV_against_the_top_on_the_structures_mesh": -0.31, "parting_Al1–N6_Å": 3.83, "bonded": "Al to 3 Al and 2 Cu; N to 1 Al; H to 1 Al (×2); H to 1 Cu"}}, "at_the_top": {"bonds_to_the_slab_Å": {"Al1–Cu(s)": [2.45, 2.55], "Al1–Al(s)": [2.58, 2.67, 2.85], "H15–Al(s)": [1.83], "H16–Al(s)": [1.77], "H17–Cu(s)": [1.74]}, "own_bonds_Å": {"C2–N6": 1.46, "N6–C7": 1.46, "N6–C11": 1.46, "Al1–H15": 1.72, "Al1–H16": 1.74, "Al1–H17": 1.76}, "bader_charge_e": -0.52, "bader_charges_e": {"Al1": 1.73, "C2": 0.32, "N6": -0.98, "C7": 0.32, "C11": 0.32}, "work_function_eV": {"clean": 4.09, "with_it": 3.55}, "d_band_centre_of_the_bonded_atoms_when_clean_eV": -3.59, "largest_move_of_a_slab_atom_Å": 0.3, "wavenumbers_cm-1": "33 47 52 60 120 129 190 214 256 270 279 298 386 412 421 488 547 625 789 812 926 1015 1017 1031 1073 1076 1167 1168 1248 1251 1264 1292 1325 1379 1386 1419 1420 1423 1425 1444 1446 1455 2844 2846 2854 2946 2953 2954 2988 3005 3012", "structure_Å": "Al1 0.00 0.00 1.43; C2 -3.18 2.77 3.01; H3 -3.99 2.80 2.27; H4 -2.40 3.49 2.72; H5 -3.59 3.09 4.00; N6 -2.62 1.43 3.07; C7 -1.51 1.39 4.02; H8 -1.85 1.63 5.05; H9 -0.73 2.11 3.72; H10 -1.07 0.38 4.04; C11 -3.64 0.44 3.42; H12 -3.20 -0.56 3.41; H13 -4.06 0.64 4.43; H14 -4.45 0.47 2.68; H15 0.77 1.51 1.73; H16 1.50 -0.85 1.66; H17 -0.89 -1.46 1.86; Cu(s) -0.01 0.15 -1.12; Al(s) 1.19 2.22 0.09; Cu(s) -1.15 -1.76 0.16; Al(s) -2.24 0.71 0.16; Al(s) 1.50 -1.59 0.05"}}, "doubts": ["Some of these results are doubtful; see the notes after them."], "notes_on_the_results": {"doubts": ["On a rigid slab the saddle has no imaginary mode, so its lowest one is left out of the rates."]}, "run_times": ["a search for a fragment's poses with the learned potential PET-MAD (132 atoms): 1,808 s on 16 vCPUs (Intel Xeon).", "a search for a step's saddles with the learned potential PET-MAD (132 atoms): 3,308 s on 16 vCPUs (Intel Xeon).", "rev-vdW-DF2 search for a saddle and its ends in our DFT code, with the learned potential PET-MAD choosing the steps, 2 runs (132 atoms): 182 to 3,202 s each on 16 vCPUs (AMD EPYC, Intel Xeon).", "rev-vdW-DF2 relaxation of a slab in our DFT code (115 atoms): 109 s on 16 vCPUs (Intel Xeon).", "rev-vdW-DF2 single point on a slab in our DFT code, with a search for lower electronic states, 3 runs (115 to 132 atoms): 36 to 872 s each on 16 vCPUs (AMD EPYC, Intel Xeon).", "r²SCAN+rVV10 single point on a slab in our DFT code, with a search for lower electronic states, 2 runs (115 to 132 atoms): 228 to 347 s each on 16 vCPUs (AMD EPYC).", "optB88-vdW single point on a slab in our DFT code, with a search for lower electronic states, 2 runs (115 to 132 atoms): 135 to 188 s each on 16 vCPUs (Intel Xeon).", "RPBE single point on a slab in our DFT code, with a search for lower electronic states, 2 runs (115 to 132 atoms): 85 to 122 s each on 16 vCPUs (AMD EPYC, Intel Xeon).", "searches for saddles and their ends with a learned potential, and not DFT (132 atoms): 23 s on one shared H100.", "rev-vdW-DF2 force constants of an adsorbate by finite differences in our DFT code, 3 runs (132 atoms): 734 to 2,551 s each on 16 vCPUs (AMD EPYC, Intel Xeon)."]}